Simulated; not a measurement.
{"formula": "C4H10Cl2N2NiO2", "space_group": "P2_1/c", "property": "relaxed structure and formation energy", "method": {"name": "r²SCAN+rVV10", "program": "dft", "known_error": "On molecular and organic crystals with hydrogen in our tests, none with a Hubbard U, it put 14 formation energies 0.1 eV per atom below their measured enthalpies, and made volumes 5% too small, on average. Its competing phases and elements may have used any of our builds. Put on one zero, their energies agreed within 0.13 meV per atom in nine of ten, but about one magnetic run in fifty ended in another state."}, "notes": ["The hull is built from a list of measured and predicted phases of these elements, in the same method. Most of those were relaxed by a learned potential and then loosely by DFT, which in a few left the potential's cell as it was.", "In our tests the cohesive energies of 22 transition metals missed by 0.4 eV per atom on average, and a compound carries its elements' errors in proportion.", "The formation energy leaves out zero-point energy, which matters with so much hydrogen.", "The cohesive energy is relative to free atoms, and not to free molecules.", "An organic compound can lie far above the hull and still keep, since its bonds change only over high barriers.", "The groups are judged by their atoms' distances, and leave out bonds to metals.", "A label such as H1 counts that element's sites, in the structure's order.", "Our list of phases has no other structure of this formula, so none was compared.", "Without a U, the gap in r²SCAN+rVV10 of a compound with moments on an open d shell can be several times too narrow.", "r²SCAN+rVV10 can choose the wrong magnetic order, or give one to a crystal that really has none."], "caution": "Some of these results are doubtful; see the notes after them.", "values": {"formation_energy_eV_per_atom": -0.488, "energy_above_hull_meV_per_atom": 186, "cohesive_energy_eV_per_atom": 4.16, "band_gap_eV": 3.09, "gap_is_direct": false, "least_direct_gap_eV": 3.13, "density_g_per_cm3": 1.78, "volume_Å3_per_atom": 11.03, "magnetic_order": "ferromagnetic", "kind_of_order_is_decided_in_this_method": false, "net_moment_μB_per_formula_unit": 2.0, "covalent_groups_of_non_metals_per_formula_unit": {"C2H3N": 2, "H2O": 2}, "dimensions_of_bonding": 0, "is_polar": false, "nearest_neighbours_Å": {"H–O": 0.98, "H–C": 1.09, "N–C": 1.15, "N–Ni": 2.03, "H–Cl": 2.14}, "neighbours": {"N": "1 C at 1.15 Å and 1 Ni at 2.03 Å (C–N–Ni 167°)", "H1 and H2": "1 O at 0.98 Å, facing 1 Cl at 2.14 to 2.20 Å (O–H···Cl 163 to 170°)", "H3, H4 and H5": "1 C at 1.09 Å", "Ni": "2 N at 2.03 Å, 2 O at 2.04 Å and 2 Cl at 2.40 Å [NiN₂O₂Cl₂ octahedron]", "C1": "1 N at 1.15 Å and 1 C at 1.44 Å (N–C–C 180°)", "C2": "3 H at 1.09 Å and 1 C at 1.44 Å", "O": "2 H at 0.98 Å (106° apart) and 1 Ni at 2.04 Å", "Cl": "2 H at 2.14 and 2.20 Å (bonded to other atoms) and 1 Ni at 2.40 Å"}, "lowest_mixture_of_other_formulas": [{"formula": "NH4Cl", "space_group": "P-43m", "share_of_atoms": 0.571, "formation_energy_eV_per_atom": -0.706, "structure_is_from": "the Materials Project"}, {"formula": "Ni(OH)2", "space_group": "Cm", "share_of_atoms": 0.238, "formation_energy_eV_per_atom": -1.135, "structure_is_from": "OQMD"}, {"formula": "C", "share_of_atoms": 0.191}], "energy_above_that_mixture_meV_per_atom": 186}, "measured": ["Measured at 150 K: a = 7.706 Å, b = 7.756 Å, c = 8.202 Å and β = 97.48° (source paper unknown; COD 4310582). The relaxed volume is 4.7% smaller. In the measured cell, the relaxed fractional coordinates put every atom but H within 0.08 Å of its measured place, and every H within 0.33 Å. A measured place of H is often rough, above all where it was found with X-rays, which hardly see H and put it too near the atom that it is bonded to.", "Measured: volume 11.57 Å³/atom (150 K, diffraction)."], "structure": {"cell": {"a": 7.498, "b": 7.75, "c": 8.033, "beta": 97.12}, "sites": [["N", "4e", 0.2172, 0.1506, 0.0754], ["H", "4e", 0.0401, 0.5953, 0.8214], ["H", "4e", 0.0755, 0.574, 0.194], ["H", "4e", 0.4089, -0.0058, 0.6354], ["H", "4e", 0.4224, 0.6548, 0.8055], ["H", "4e", 0.4209, 0.0947, 0.8344], ["Ni", "2a", 0, 0, 0], ["C", "4e", 0.316, 0.2455, 0.6328], ["C", "4e", 0.4394, 0.115, 0.7033], ["O", "4e", 0.045, 0.0285, 0.7557], ["Cl", "4e", 0.1863, 0.7465, 0.0158]], "relaxed_in": "r²SCAN+rVV10", "before_relaxation": {"source": "a measured one from the Crystallography Open Database", "space_group": "P2_1/c", "cell": {"a": 7.706, "b": 7.756, "c": 8.202, "beta": 97.48}, "sites": [["N", "4e", 0.2181, 0.1554, 0.0716], ["H", "4e", 0.0381, 0.5829, 0.8147], ["H", "4e", 0.0749, 0.5649, 0.2019], ["H", "4e", 0.4085, 0.0043, 0.6604], ["H", "4e", 0.4401, 0.6467, 0.8284], ["H", "4e", 0.4482, 0.1218, 0.8213], ["Ni", "2a", 0, 0, 0], ["C", "4e", 0.3176, 0.2463, 0.6284], ["C", "4e", 0.4439, 0.1194, 0.7014], ["O", "4e", 0.0366, 0.0238, 0.7583], ["Cl", "4e", 0.1814, 0.7464, 0.0176]]}}, "notes_on_the_results": {"notes": ["DFT reaches this structure both by itself and after a learned potential has taken the relaxation's first steps. No distortion of lower symmetry was looked for, except any that an order of spins or orbitals brings, so the crystal may be unstable against one.", "The lowest orders that were compared lie within 1 meV per magnetic atom of each other, so in this method the crystal would order only below about 10 K, if at all, unless other pairs of spins couple more strongly.", "The strongest bonds, judged by their lengths, form separate NiC₄O₂N₂H₁₀Cl₂ groups, and the shortest contact between those is H–Cl at 2.14 Å. Between atoms other than H it is C–O at 2.90 Å.", "The formation energy is relative to N₂ molecules, H₂ molecules, ferromagnetic fcc Ni, graphite, O₂ molecules and Cl₂ molecules.", "The relaxed crystal is itself among the listed phases, and the Materials Project or the COD lists a sample in its space group.", "The magnetic order is undecided, since the lowest states are too close to rank with confidence.", "The gap depends on the order: in r²SCAN+rVV10 and on the same k-points, another state, with opposed spins and no net moment, has a gap that is 0.05 eV wider.", "The band gap runs from the top of the valence bands at the zone-boundary point k = (0.5, 0, 0) in the majority spin to the bottom of the conduction bands at the zone-boundary point k = (0.5, 0, 0) in the other. The least direct gap within one spin lies at the zone-boundary point k = (0.5, 0, 0). Here k is in the reciprocal axes of the conventional cell."]}, "run_times": {"relaxation_and_ground_state": ["The learned potential PET-OMat, first guess at the structure, which DFT may not use (42 atoms): 27 s on 4 vCPUs (AMD EPYC).", "r²SCAN+rVV10 single point, 9 runs (spin-polarised): from 6 s to 21 s (both of those: 42 atoms, 3×3×3 k-mesh) on 16 vCPUs, summing to 95 s.", "r²SCAN+rVV10 single point (42 atoms, 16 k-points, light settings): 18 s on 4 vCPUs (Intel Xeon).", "r²SCAN+rVV10 relaxation, 6 runs (spin-polarised): from 15 s to 44 s (both of those: 42 atoms, 90 k-points, 2 steps) on 16 vCPUs, summing to 3.1 min.", "r²SCAN+rVV10 single point with band energies, 2 runs (42 atoms, 90 k-points, spin-polarised): 25 s (bands at 32 k-points) and 41 s (bands at 76 k-points) on 16 vCPUs (AMD EPYC).", "Together these used 96 vCPU-minutes."]}}